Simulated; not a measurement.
{"formula": "Ag2RuO4", "space_group": "Pnma", "property": "magnetic ground state among collinear orders", "method": {"name": "r²SCAN", "program": "dft", "known_error": "On insulators without a U in our tests, it told rightly whether a magnet has a net moment or is an antiferromagnet in 124 of 135, missed measured ordered moments by 0.4 μB on average, and gave an order to 9 of 22 that really have none. Its competing phases and elements may have used any of our builds. Put on one zero, their energies agreed within 0.13 meV per atom in nine of ten, but about one magnetic run in fifty ended in another state."}, "notes": ["The moments are spins alone, and a site's is that within a sphere whose radius is about 0.4 of its atom's shortest bond. That holds only a third to three quarters of a 4d or 5d ion's spin.", "A label such as O1 counts that element's sites, in the structure's order."], "caution": "Some of these results are doubtful; see the notes after them.", "structure": {"cell": {"a": 7.074, "b": 9.338, "c": 5.492}, "sites": [["Ag", "8d", 0.0372, 0.0764, 0.2237], ["Ru", "4c", 0.2543, 0.25, 0.7527], ["O", "4c", 0.0032, 0.25, 0.9185], ["O", "4c", 0.3531, 0.25, 0.0475], ["O", "8d", 0.2049, 0.0804, 0.6141]], "relaxed_in": "r²SCAN", "starting_structure": "a calculated one from the Open Quantum Materials Database"}, "values": {"magnetic_order": "antiferromagnetic", "kind_of_order_is_decided_in_this_method": true, "net_moment_μB_per_formula_unit": 0.0, "site_moments_μB": {"Ru": [0.76, -0.76], "O1": [0.06, -0.06], "O2": [0.19, -0.19], "O3": [0.13, -0.13]}, "list_of_orders": [{"order": "the ground state's order (spins opposed in none of the Ru–Ru pairs at 3.53 Å, all at 5.43 Å and none at 5.50 Å)", "energy_meV_per_magnetic_atom": -24}, {"order": "spins opposed in half of the Ru–Ru pairs at 3.53 Å, half at 5.43 Å and all at 5.50 Å", "energy_meV_per_magnetic_atom": -21}, {"order": "spins opposed in half of the Ru–Ru pairs at 3.53 Å, all at 5.43 Å and none at 5.50 Å", "energy_meV_per_magnetic_atom": -16.7}, {"order": "spins opposed in all of the Ru–Ru pairs at 3.53 Å, none at 5.43 Å and none at 5.50 Å", "energy_meV_per_magnetic_atom": -15.9}, {"order": "parallel spins", "energy_meV_per_magnetic_atom": 0}]}, "ground_state": {"method": "r²SCAN", "program": "dft", "energy_above_hull_meV_per_atom": 0}, "notes_on_the_results": {"notes": ["By their coarse meshes of k-points, the list's energies can be several meV off.", "Spins are parallel out to 3.54 Å, and opposed in all of the Ru–Ru pairs at 5.42 Å and in none at 5.49 Å. The spins form alternating (010) layers, 4.7 Å apart.", "This is the lowest state found from 16 collinear starts. The list's distances and energies, per Ru, are from rougher runs with fewer k-points, on the structure relaxed from parallel spins. With the two compared states relaxed and with the full k-points, this state lies 25 meV per Ru below parallel spins. The list leaves out further states, from −14.2 up.", "Without a U, the gap in r²SCAN of a compound with moments on an open d shell can be several times too narrow.", "The ground state leaves out spin–orbit coupling, which is strong on Ru, and can change or remove the moments, and with them the order and any gap."]}}